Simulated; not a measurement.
{"subject": "Segregation of F as an interstitial to the coincidence interface of NiAl(110) with Ru(0001)", "series": ["Guests as interstitials at the coincidence interface of NiAl(110) with Ru(0001), in which the guest changes", "F as an interstitial at the interfaces of NiAl (CsCl type), in which the other material or the faces that meet changes"], "method": "Plane-wave PAW r²SCAN, at a cutoff of 570 eV, with no spin–orbit coupling, zero-point energy or entropy. The periodic cell has 172 sites and one guest for every 0.93 nm² of the interface, 8.1 Å from its images. Its size is fixed, and its second interface, whose atoms are held, is 14.3 Å away across the NiAl. The learned potential PET-MAD proposed forms at the interface from 66 starts. r²SCAN relaxed 13 of those forms, mostly the likeliest to be lowest. The perfect crystal, in a cell of 128 sites, was searched likewise. Throughout, the perfect crystal included, the guest is an added atom. It may prefer another sort of site, which isn't compared here. A guest beside a vacancy wasn't tried, and a large one may lie lower there. Nor was it tried on the sites of the Ru or inside that, where it may lie lower. Relaxations ran to 0.015 eV/Å, looser than the program's default, on 4 k-points with a Gaussian smearing of 0.25 eV. Each energy is a single point on 25 k-points, at a smearing of 0.15 eV, with a search for lower electronic states, extrapolated to no smearing. In those the program solves a few k-points and interpolates to the rest, which isn't its default, and the search's trials take a coarser mesh. The other cells' meshes are about as dense. The other methods are such single points on r²SCAN's lowest structures, scaled to their own volume of NiAl: PBEsol (510 eV, lengths × 0.9993) and RPBE (510 eV, lengths × 1.0186). Neighbours are an element's atoms up to 1.25 times as far as its nearest. A Bader charge is left out where the program warned that the basins are ill-defined. A segregation energy is a form's energy less that of the guest's lowest form in the perfect crystal, so a negative one means that the interface binds it. Whether the guest would dissolve or precipitate isn't tested.", "known_errors": "In our tests on 6 cases at interfaces, twice the area moved the lowest segregation energy by 0.04 eV on average (8% of the mean size, and at most 0.11 eV), and the change in the work of separation by 0.07 eV on average (8% of the mean size, and at most 0.18 eV). Harder searches on other potentials found a form over 0.05 eV lower, in the bulk or at the interface, in none of 20 random cases, and on the faces in 4 of 20. None of those tests had a compound wire or SiO2. An added guest in a conducting compound has many forms. ", "lab_check": "Too few measurements could be compared to pass or fail our segregation energies at interfaces. Against the only one, a loosely measured enthalpy at Al's interface with Al₂O₃, r²SCAN bound the guest too weakly, by 57% of the measured size.", "clean_interface": {"method": "r²SCAN", "surface_cells_of_wire_and_partner": [8, 15], "angle_between_their_shortest_lattice_vectors_deg": 30.0, "wire_strain_percent": 0, "partner_principal_strains_percent": [-0.2, -2.2], "wire_thickness_A": 14.3, "partner_thickness_A": 8.7, "wire_atoms_in_a_full_layer": 16, "wire_atoms_added_at_the_interface": 0, "wires_outer_layers": [{"atoms": 16, "spacing_from_the_partners_first_layer_A": 2.24}], "pairs_across_the_interface": {"Al-Ru": {"shortest_A": 2.43, "within_3.2_A": {"pairs_per_nm2": 25.9, "mean_A": 2.75}}, "Ni-Ru": {"shortest_A": 2.44, "within_3.24_A": {"pairs_per_nm2": 24.8, "mean_A": 2.77}}}, "work_of_separation_J_m2": 3.7, "work_of_parting_one_layer_within_the_wire_J_m2": 3.58, "found_by": "learned potentials' searches over translations and the number of the wire's formula units, with the lowest forms relaxed in r²SCAN. The orientation and termination were chosen, and the interface was kept sharp."}, "in_the_perfect_crystal": [{"form": "interstitial", "r²SCAN": {"nearest_site_of_the_clean_cell_A": 1.5, "guest_to_neighbours_A": {"Al": [1.78, 1.78], "Ni": [2.1, 2.11, 2.59, 2.6]}, "guest_Voronoi_volume_A3": 9.3, "largest_move_of_the_host_A": 0.37}}], "at_the_interface": [{"form": "interstitial, 1.8 Å from the plane", "such_places_per_nm2": 2.16, "r²SCAN": {"nearest_site_of_the_clean_cell_A": 1.42, "guest_to_neighbours_A": {"Al": [1.83, 1.89], "Ni": [1.99, 2.19]}, "guest_Voronoi_volume_A3": 10.0, "largest_move_of_the_host_A": 0.57, "guest_Bader_charge_e": -1.0, "segregation_energy_eV": -0.85}}, {"form": "interstitial, 1.4 Å from the plane", "such_places_per_nm2": 2.16, "r²SCAN": {"nearest_site_of_the_clean_cell_A": 1.41, "guest_to_neighbours_A": {"Al": [1.83, 1.9], "Ni": [2.07, 2.13]}, "guest_Voronoi_volume_A3": 10.1, "largest_move_of_the_host_A": 0.67, "guest_Bader_charge_e": -0.99, "segregation_energy_eV": -0.84}}, {"form": "interstitial, 1.4 Å from the plane", "such_places_per_nm2": 2.16, "r²SCAN": {"nearest_site_of_the_clean_cell_A": 1.2, "guest_to_neighbours_A": {"Al": [1.86, 1.91], "Ni": [2.02, 2.17]}, "guest_Voronoi_volume_A3": 10.1, "largest_move_of_the_host_A": 0.88, "guest_Bader_charge_e": -0.99, "segregation_energy_eV": -0.81}}, {"form": "interstitial, 1.7 Å from the plane", "such_places_per_nm2": 2.16, "r²SCAN": {"nearest_site_of_the_clean_cell_A": 1.0, "guest_to_neighbours_A": {"Al": [1.85, 1.92], "Ni": [2.01, 2.23]}, "guest_Voronoi_volume_A3": 10.3, "largest_move_of_the_host_A": 1.01, "guest_Bader_charge_e": -0.99, "segregation_energy_eV": -0.77}}, {"form": "interstitial, 1.8 Å from the plane", "such_places_per_nm2": 2.16, "r²SCAN": {"nearest_site_of_the_clean_cell_A": 1.35, "guest_to_neighbours_A": {"Al": [1.83, 1.88], "Ni": [1.99, 2.19]}, "guest_Voronoi_volume_A3": 10.0, "largest_move_of_the_host_A": 0.65, "guest_Bader_charge_e": -1.0, "segregation_energy_eV": -0.75}}, {"form": "interstitial, 1.4 Å from the plane", "such_places_per_nm2": 2.16, "r²SCAN": {"nearest_site_of_the_clean_cell_A": 1.42, "guest_to_neighbours_A": {"Al": [1.82, 1.89], "Ni": [2.08, 2.12]}, "guest_Voronoi_volume_A3": 10.1, "largest_move_of_the_host_A": 0.67, "guest_Bader_charge_e": -0.99, "segregation_energy_eV": -0.73}}], "lowest_form": {"segregation_energy_eV": {"r²SCAN": -0.85, "PBEsol": -0.85, "RPBE": -0.79}, "agreement": "The methods agree on the sign. In r²SCAN, PBEsol and RPBE the interface binds the guest. They span 0.06 eV, or 7% of the largest."}, "cohesion": {"method": "The cell is parted between its two materials by 13 Å of vacuum, with a dipole correction, and relaxed. The change in the work of separation is the guest's energy on the faces less that in its lowest form at the interface (Rice and Wang's measure), so a positive one strengthens it and a negative one embrittles it. This is ideal brittle parting, with no plasticity, and it matters only as far as the guest gathers there. r²SCAN relaxed 8 of the potential's forms on the faces. The two materials stay joined at the cell's second interface.", "lab_check": "This sort missed its lab check, of the sign of a guest's effect on adhesion. With the guest in the lowest form that counted on either face, r²SCAN (in some cases r²SCAN+rVV10) had the right sign in 12 of 13 cases where it lowers a measured adhesion, and in 6 of 11 where it raises one (3 of 11 before we found values on oxides' faces unsound, and stopped counting them). With the guest kept on the wire's face those were 9 of 13 and 9 of 11. Most of the measurements are loose, and a bare face can be far more reactive than a real one.", "doubts": ["Some of these results are doubtful; see the notes after them."], "with_the_guest_on_the_face_of_the_wire": {"form": "added, 1.9 Å beyond the outermost plane of the face of NiAl", "r²SCAN": {"guest_to_neighbours_A": {"Al": [1.68]}, "largest_move_of_the_host_A": 0.24, "guest_Bader_charge_e": -0.9, "change_in_work_function_eV": 0.49, "segregation_energy_eV": -3.84}, "change_in_work_of_separation_eV_per_guest": {"r²SCAN": -2.98, "PBEsol": -2.93, "RPBE": -3.04}, "at_this_coverage": {"r²SCAN": {"J_m2": -0.51, "percent_of_the_clean_work": -13.9}}, "agreement": "The methods agree on the sign. In r²SCAN, PBEsol and RPBE it lowers the work of separation of the interface. They span 0.11 eV, or 4% of the largest."}, "with_the_guest_on_the_face_of_the_other_material": {"form": "added, 1.6 Å beyond the outermost plane of the face of Ru", "r²SCAN": {"guest_to_neighbours_A": {"Ru": [2.22, 2.26, 2.26]}, "largest_move_of_the_host_A": 0.03, "guest_Bader_charge_e": -0.67, "change_in_work_function_eV": 0.15, "segregation_energy_eV": -3.25}, "change_in_work_of_separation_eV_per_guest": {"r²SCAN": -2.4, "PBEsol": -2.36, "RPBE": -2.26}, "at_this_coverage": {"r²SCAN": {"J_m2": -0.41, "percent_of_the_clean_work": -11.2}}, "agreement": "The methods agree on the sign. In r²SCAN, PBEsol and RPBE it lowers the work of this parting, which isn't the easiest. They span 0.14 eV, or 6% of the largest."}, "notes_on_the_results": {"doubts": ["The clean NiAl parts more easily within itself, so this isn't where the joint would break, and its own atoms may also gain by staying on the other face."]}}, "structure": {"about": "The lowest form at the interface, relaxed in r²SCAN, in Å, from the guest outwards. The interface is normal to z.", "cell": [[0.0, 8.099, 0.0], [-11.454, -4.05, 0.0], [-1.27, 0.0, 22.998]], "atoms": "F 0.00 0.00 0.00; Al -1.03 1.28 0.82; Al -0.81 -0.93 -1.43; Ni 1.19 -1.34 0.87; Ni 0.86 1.29 -1.55; Ni -2.40 -0.92 0.65; Al 2.22 1.39 0.70; Al 2.20 -0.90 -1.42; Ni -2.27 1.15 -1.42; Al -0.82 -2.87 0.70; Ru 0.06 -0.93 2.97; Ni 0.48 3.13 0.66; Ni 0.73 -2.90 -1.30; Ru 0.16 1.76 2.92; Ni 0.71 -0.88 -3.35; Al -0.73 3.16 -1.43; Ni 3.50 -0.89 0.60; Ru -2.20 0.39 2.90; Al -0.73 1.14 -3.41; Ru 2.39 0.34 2.90; Al -3.63 1.08 0.67; Ni -2.19 -2.90 -1.38; Ni -2.27 3.23 0.38; Ni 3.57 1.14 -1.36; Al -3.64 -0.89 -1.42; Al 2.19 3.18 -1.38; Ni -2.18 -0.89 -3.42; Al 2.18 1.14 -3.46; Ru -2.18 -2.28 2.89; Ru 2.41 -2.23 2.94; Al -0.72 -2.91 -3.40; Ru 0.14 -3.63 2.91; Al -3.63 -2.87 0.69; Ni 0.72 3.18 -3.43; Ru -2.18 3.10 2.87; Ru 2.36 3.11 2.79; Al 2.15 -2.91 -3.39; Ni 3.93 3.12 0.66; Ni 3.60 -0.90 -3.45; Ru 0.85 0.41 5.01; Al -3.61 1.14 -3.45; Ni -2.17 3.16 -3.44; Al 5.06 0.95 0.67; Ni -5.11 -0.90 0.50; Al 4.99 -0.89 -1.39; Ru -1.47 -0.94 5.03; Al 2.27 4.78 0.73; Ru -4.41 -0.94 2.86; Ni -5.05 1.15 -1.40; Ru -1.44 1.77 4.99; Al -0.72 -0.90 -5.42; Ru 0.85 -2.28 5.02; Ru 4.73 -0.93 2.83; Ni 0.71 1.13 -5.45; Ru -4.52 1.80 2.91; Al -3.60 -2.91 -3.44; Ru 4.65 1.84 2.92; Ni 3.57 3.17 -3.45; Al 2.13 -0.90 -5.44; Ni -2.14 1.13 -5.45; Ru 0.84 3.12 5.04; Ni -5.05 -2.93 -1.40; Ru 3.16 -0.94 5.04; Al 5.00 3.15 -1.48; Ru 3.13 1.76 5.00; Al 4.99 1.13 -3.44; Ni -5.03 -0.89 -3.46; Ni 0.71 -2.92 -5.41; Ru -3.74 0.41 5.02; Al -3.65 -4.93 -1.48; Al -0.72 3.15 -5.44; Ru -1.44 -3.65 4.99; Ni 3.61 5.17 -1.34; Ru -4.51 -3.67 2.91; Ni -2.15 -2.93 -5.44; Al -3.58 -0.90 -5.46; Ni 3.57 1.12 -5.47; Al 2.14 3.15 -5.45; Ru -3.74 -2.29 5.01; Ni -4.90 -4.95 0.64; Ru 4.65 4.39 2.92; Ru 0.05 -0.94 7.12; Ru 0.09 1.76 7.15; Al 5.06 5.33 0.68; Ru 5.42 0.42 5.01; Ru 3.13 4.45 5.01; Al 5.00 -0.90 -5.47; Ru -2.20 0.42 7.13; Ni -5.02 1.12 -5.47; Ni 0.71 -0.91 -7.45; Ru 2.38 0.41 7.16; Al -0.71 1.11 -7.47; Ru -2.20 -2.30 7.13; Ni -2.13 -0.91 -7.48; Ni -5.05 -4.93 -3.46; Al 2.14 1.11 -7.48; Ru -6.00 -0.94 5.00; Ru 2.38 -2.28 7.15; Ru -3.73 -4.99 4.98; Ni -5.02 -2.92 -5.46; Al 5.00 5.18 -3.44; Ru 0.09 -3.64 7.15; Al -0.71 -2.93 -7.46; Al 5.00 3.15 -5.47; Ru 2.37 3.11 7.09; Ru -2.23 3.11 7.15; Ni 0.73 3.14 -7.46; Al -3.59 -4.95 -5.46; Al 2.14 -2.94 -7.47; Ni 3.57 5.18 -5.45; Ni 3.57 -0.91 -7.47; Al -3.58 1.11 -7.48; Ni -2.14 3.14 -7.46; Ru -4.49 -0.94 7.14; Ru 4.68 -0.94 7.11; Ru -4.50 1.77 7.13; Ru 4.66 1.77 7.14; Al -3.58 -2.93 -7.47; Ni 3.56 3.14 -7.47; Ni -5.01 -0.91 -7.46; Al 5.00 1.11 -7.49; Ru -4.50 -3.64 7.13; Ru 0.83 0.34 9.23; Ru 5.42 5.81 5.01; Ru -1.53 -0.94 9.31; Ru -1.43 1.83 9.23; Ru 0.83 -2.21 9.23; Al -0.69 -0.93 -9.52; Ru 4.66 4.45 7.15; Ni 0.72 1.11 -9.54; Al 2.14 -0.92 -9.44; Ni -2.13 1.08 -9.50; Ru 3.18 -0.94 9.28; Ru 3.08 1.79 9.22; Ru 0.83 3.11 9.36; Al -0.70 3.13 -9.43; Ru -3.73 0.40 9.24; Ni 0.72 -2.96 -9.53; Ru -1.43 -3.70 9.23; Al -3.57 -0.92 -9.46; Ni -2.14 -2.93 -9.50; Ru -3.73 -2.27 9.24; Ni 3.58 1.11 -9.54; Al 2.15 3.12 -9.52; Ni -5.02 -4.96 -7.50; Al 5.00 5.17 -7.48; Ni 3.57 -2.96 -9.53; Ru 3.08 4.44 9.22; Al 4.98 -0.93 -9.54; Ni -5.01 1.12 -9.50; Ru -6.03 -0.94 9.23; Al 5.00 3.13 -9.44; Ni -5.02 -2.97 -9.50; Ru -3.81 -4.99 9.25; Ru -6.07 1.76 9.24; Al -3.56 -4.97 -9.48; Ni 0.91 -0.94 -11.48; Al 0.88 1.32 11.45; Ru -6.07 -3.63 9.24; Al -2.02 0.93 11.45; Ni -0.79 3.11 11.48; Al 0.88 -3.19 11.45; Al -2.02 -2.81 11.45; Ni 3.36 -0.94 -11.49; Ni -3.53 -0.94 11.49; Al 3.78 0.95 11.44; Ni 2.56 3.11 11.46; Ni -5.03 -0.94 -11.33; Al -4.84 1.11 11.44; Ni -2.06 -4.99 -11.35; Al -4.84 -2.98 11.44; Al 3.78 5.27 11.44; Ni -6.17 -4.99 11.49"}, "run_times": ["relaxations with the learned potential PET-MAD, which propose the guest's sites, 4 runs (128 to 172 atoms): 148 to 668 s each on 16 vCPUs (AMD EPYC, Intel Xeon).", "r²SCAN relaxation, 6 runs (128 to 129 atoms): 193 to 303 s each on 8 vCPUs (AMD EPYC).", "r²SCAN single point, with a search for lower electronic states, in the DFT code, 12 runs (128 to 173 atoms): 37 to 116 s each on one H100.", "r²SCAN single point, with a search for lower electronic states, in the DFT code (129 atoms): 38 s on one H200.", "PBEsol stresses of the perfect crystal, for its lattice, in the DFT code (2 atoms): 5 s on 16 vCPUs (AMD EPYC).", "PBEsol single point, with a search for lower electronic states, in the DFT code, 2 runs (128 to 129 atoms): 22 to 26 s each on one H200.", "RPBE stresses of the perfect crystal, for its lattice, in the DFT code (2 atoms): 7 s on 16 vCPUs (AMD EPYC).", "RPBE single point, with a search for lower electronic states, in the DFT code, 8 runs (128 to 173 atoms): 22 to 52 s each on one H100.", "r²SCAN relaxation, 24 runs (172 to 173 atoms): 165 to 1,113 s each on 16 vCPUs (AMD EPYC, Intel Xeon).", "r²SCAN single point, with a search for lower electronic states, in the DFT code (172 atoms): 2,711 s on 16 vCPUs (Intel Xeon).", "r²SCAN relaxation, 12 runs (172 to 173 atoms): 16 to 39 s each on one H100.", "PBEsol single point, with a search for lower electronic states, in the DFT code, 6 runs (172 to 173 atoms): 32 to 59 s each on one H100."]}